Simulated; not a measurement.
{"formula": "C12H10Cl2HgN2", "space_group": "P-1", "property": "spin–orbit splittings at the band edges", "method": {"name": "r²SCAN with spin–orbit coupling", "program": "dft", "known_error": "In our tests on 11 semiconductors with no atom heavier than tellurium, r²SCAN's split-off energies were typically 5% under the measured ones (in Carrier and Wei, arXiv:cond-mat/0403409), while its gaps are usually too narrow, and its spin splittings have had only one test against measurement (Sakano et al., arXiv:1205.3005)."}, "notes": ["The bands, and so the gap, were made self-consistent with spin–orbit coupling, with no atom moved.", "The crystal has an inversion, which with time reversal keeps every level twofold, so no band's spins are split.", "Coordinates of k are in the reciprocal axes of the conventional cell.", "The remaining notes are on the crystal's structure and ground state.", "In a crystal of molecules, the gap in r²SCAN+rVV10 was typically 35 to 45% narrower than by G₀W₀ in our tests."], "values": {"r²SCAN_gap_without_the_coupling_eV": 2.25, "r²SCAN_gap_with_the_coupling_eV": 2.25, "valence_top_at": "near k = (0.33, 0.17, −0.25)", "conduction_bottom_at": "zone-boundary point k = (0.5, −0.5, 0.5)", "valence_spin_splitting_meV": 0, "valence_spin_splitting_coefficient_α_eV_Å": 0, "conduction_spin_splitting_meV": 0, "conduction_spin_splitting_coefficient_α_eV_Å": 0}, "structure": {"cell": {"a": 7.805, "b": 8.504, "c": 9.912, "alpha": 106.16, "beta": 102.5, "gamma": 99.5}, "sites": [["N", "2i", 0.1921, 0.234, 0.1122], ["N", "2i", 0.2925, 0.0145, 0.8946], ["H", "2i", 0.0624, 0.3748, 0.4157], ["H", "2i", 0.0938, 0.0921, 0.4304], ["H", "2i", 0.1279, 0.4571, 0.2067], ["H", "2i", 0.1829, 0.8992, 0.2294], ["H", "2i", 0.2545, 0.8417, 1.0057], ["H", "2i", 0.3137, 0.0822, 0.6595], ["H", "2i", 0.3502, 0.6977, 0.8624], ["H", "2i", 0.3601, 0.8915, 0.4368], ["H", "2i", 0.3963, 0.5137, 0.6447], ["H", "2i", 0.4033, 0.61, 0.4286], ["Hg", "2i", 0.2774, 0.3103, 0.9242], ["C", "2i", 0.1045, 0.2888, 0.3333], ["C", "2i", 0.1219, 0.1316, 0.3409], ["C", "2i", 0.1405, 0.3354, 0.2164], ["C", "2i", 0.1723, 0.025, 0.2305], ["C", "2i", 0.2073, 0.0806, 0.1175], ["C", "2i", 0.2553, 0.9678, 0.9992], ["C", "2i", 0.3289, 0.904, 0.7757], ["C", "2i", 0.3335, 0.9578, 0.6552], ["C", "2i", 0.3534, 0.7431, 0.7708], ["C", "2i", 0.3593, 0.8512, 0.531], ["C", "2i", 0.3809, 0.6385, 0.6469], ["C", "2i", 0.3839, 0.6919, 0.5266], ["Cl", "2i", 0.0729, 0.3206, 0.7045], ["Cl", "2i", 0.3971, 0.629, 0.12]], "relaxed_in": "r²SCAN+rVV10", "starting_structure": "a measured one from the Crystallography Open Database"}, "ground_state": {"method": "r²SCAN+rVV10", "program": "dft", "energy_above_hull_meV_per_atom": 258, "magnetic_order": "none"}, "notes_on_the_results": {"notes": ["Without the coupling, neither edge is a threefold level that lies clear of the other bands, so no split-off energy is given.", "The remaining notes are on the crystal's structure and ground state.", "Its volume ends 7% smaller than in the measured structure from which it began. The calculation leaves out thermal and zero-point expansion."]}, "run_times": {"this_property": ["r²SCAN single point, 2 runs (54 atoms): 6 s (18 k-points) and 17 s (80 k-points) on 16 vCPUs (AMD EPYC).", "r²SCAN single point with band energies, 2 runs (54 atoms, 18 k-points): 12 s (bands at 46 k-points) and 25 s (bands at 108 k-points) on 16 vCPUs.", "r²SCAN+SOC single point with band energies (54 atoms, 18 k-points, with a search for the band edges over many further k-points): 36 s on 16 vCPUs (Intel Xeon).", "Together these used 26 vCPU-minutes."]}}